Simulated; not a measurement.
{"formula": "Mg3Pd2Au2", "space_group": "C2/m", "property": "orbital make-up of the electronic states", "method": {"name": "r²SCAN, with Löwdin's projections of the states", "program": "our DFT code", "known_error": "In our tests on 61 crystals, our DFT code and VASP agreed within 0.05 eV on a centre and 1 point on a share nine times in ten, but another choice of orbitals often changes a share by 10 to 60% of itself, and typically moves a centre by 0.1 eV, or by 0.3 for an early metal's d and 0.7 for a metal's p."}, "notes": ["Our DFT code projects the states on free atoms' orbitals, made orthogonal by Löwdin's method, and our own script averages over energy, so counts and shares are approximate.", "A shell's centre is the mean energy of the middle 80% of its filled states, over all its element's atoms, and its marks are the means around their 10% and 90% points. Its count includes its share of the bonds, so a formally empty shell has one too.", "Energies are from the Fermi level, and states are counted down to −12 eV. A shell may have gaps between its marks, so its centre is a mean and needn't be a level. Weight in a distant band can pull a mark far out, and the centre too.", "Densities of states are of both spins, and are converged to about 5%, except beside narrow peaks and in dips. Those at the Fermi level are averaged over about 0.1 eV, so beside a steep edge they take in its tail.", "These states are calculated without spin–orbit coupling, which would split Au 5d."], "caution": "Some of these results are doubtful; see the notes after them.", "structure": {"cell": {"a": 8.644, "b": 4.133, "c": 6.635, "beta": 102.33}, "sites": [["Mg", "2a", 0, 0, 0], ["Mg", "4i", 0.4141, 0, 0.2951], ["Pd", "4i", 0.1343, 0, 0.416], ["Au", "4i", 0.2927, 0, 0.8541]], "relaxed_in": "r²SCAN", "starting_structure": "a calculated one from the Alexandria database"}, "values": {"filled_shells": {"Pd 4d": {"electrons_per_atom": 9.6, "centre_eV": -2.63, "lower_mark_eV": -4.5, "upper_mark_eV": -1.4}, "Au 5d": {"electrons_per_atom": 9.8, "centre_eV": -5.03, "lower_mark_eV": -6.0, "upper_mark_eV": -3.3}}, "states_at_the_fermi_level_per_eV_per_atom": 0.3, "mean_states_per_eV_per_atom_in_ranges_from_the_fermi_level": {"−1.5 to 0 eV": 0.44, "−0.3 to 0 eV": 0.34, "0 to 0.3 eV": 0.28, "0 to 1.5 eV": 0.27}, "shares_at_the_fermi_level_percent": {"Pd 4d": 19, "Au 5d": 5, "the rest": 76}, "states_at_the_fermi_level_per_eV_per_atom_of_its_element": {"Pd 4d": 0.2, "Au 5d": 0.053}}, "ground_state": {"method": "r²SCAN", "program": "our DFT code", "energy_above_hull_meV_per_atom": 64, "magnetic_order": "none"}, "notes_on_the_results": {"notes": ["Within 1.5 eV of the Fermi level the density of states, per eV and atom and averaged over about 0.1 eV, is highest (1.04) at the lower end of that range. Within 1.5 eV of the Fermi level it is lowest (0.25) at +0.65 eV.", "The rest of the states lies in shells that aren't named, such as most elements' outer s, or in no orbital, as between the atoms. At the Fermi level it is so large that the named shells are a poor description. Most metals' empty p shells aren't projected on, so their neighbours' counts and shares take in part of that weight."]}, "run_times": {"this_property": ["Our DFT code, r²SCAN single point with density of states (7 atoms, 600 k-points, 3,240-point k-mesh for the density of states): 25 s on 16 vCPUs (AMD EPYC)."]}}